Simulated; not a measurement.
{"formula": "Au2O2(SO4)", "space_group": "Pc", "property": "band gap", "method": {"name": "HSE06, without phonons or spin–orbit coupling, but for the values that name the coupling", "program": "dft", "known_error": "In our one test on a compound with trivalent Cu, Ag or Au, the mixed-valent AgO, HSE06's gap was a few tenths of an eV narrower than the measured one, though it often overstates other metals' gaps between d levels."}, "notes": ["If this gap lies between the filled and the empty d levels of Au, excitations within that shell can absorb light far below it.", "HSE06's band edges were sought on its k-mesh, at points where the ground state's bands lie at or near their edges, and where its own levels pointed to a narrower gap. So a place that symmetry doesn't fix is usually taken from those bands, and is only rough.", "The change that spin–orbit coupling makes to the gap is from HSE06 made self-consistent with it.", "Coordinates of k are in the reciprocal axes of the conventional cell."], "structure": {"cell": {"a": 7.077, "b": 4.566, "c": 7.755, "beta": 104.54}, "sites": [["Au", "2a", 0, 0.1691, 0], ["Au", "2a", 0.3582, 0.3209, 0.6098], ["S", "2a", 0.6826, 0.175, 0.1979], ["O", "2a", 0.1176, 0.5056, 0.1365], ["O", "2a", 0.2415, 0.0123, 0.9632], ["O", "2a", 0.5167, 0.3253, 0.2444], ["O", "2a", 0.6334, 0.1351, 0.6498], ["O", "2a", 0.7341, 0.3239, 0.0454], ["O", "2a", 0.8536, 0.1838, 0.3543]], "relaxed_in": "r²SCAN", "starting_structure": "a calculated one from the Alexandria database"}, "values": {"band_gap_eV": 2.63, "gap_type": "indirect", "valence_top_at": "zone-boundary point k = (0.5, 0, 0)", "conduction_bottom_at": "near k = (0.21, 0, −0.26)", "least_direct_gap_eV": 2.68, "least_direct_gap_at": "near k = (0.26, 0, −0.22)", "band_gap_with_spin_orbit_eV": 2.61, "least_direct_gap_with_spin_orbit_eV": 2.65}, "ground_state": {"method": "r²SCAN", "program": "dft", "energy_above_hull_meV_per_atom": 80, "band_gap_eV": 1.32, "band_gap_with_spin_orbit_eV": 1.3, "magnetic_order": "none"}, "notes_on_the_results": {"notes": ["In hindsight, the test on AgO probably shows no error of HSE06's."]}, "run_times": {"this_property": ["HSE06 single point with band energies, 2 runs (18 atoms): 17 s (18 k-points, bands at 3 k-points) and 43 s (72 k-points, bands at 6 k-points) on 16 vCPUs (AMD EPYC).", "HSE06+SOC single point with band energies (18 atoms, 18 k-points, bands at 3 k-points): 2.2 min on 16 vCPUs (AMD EPYC).", "Together these used 51 vCPU-minutes."]}}